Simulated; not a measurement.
{"formula": "Ag2CdSiSe2S2", "space_group": "C2", "property": "point defect", "of": {"defect": "Ni on Cd's site"}, "method": {"name": "HSE06 supercell at one k-point, with the atoms held where r²SCAN left them after a search in PBEsol, and corrected for its size", "program": "VASP 6.6.1, with our DFT code for the band gap and the permittivities, and pydefect 0.10.1 for the correction", "known_error": "Twelve levels of V to Ni in five semiconductors, none an oxide or halide, lay 0.2 eV too near the valence band on average and up to 0.75."}, "notes": ["Charges from +2 to −2 were calculated, in a supercell of 48 atoms whose images lie 10.8 Å apart. There, at one mean-value k-point, away from Γ, VASP relaxed 24 defect structures with PBEsol, and then, with r²SCAN, the best at each charge that the defect held. A relaxation stops, often at its first step in the second functional, once it is predicted to gain under 4 meV more in the first or 8 meV in the second, and that gain is counted. One that runs out of steps may have up to 50 meV left. The size correction (after Kumagai and Oba) uses a static permittivity of 8.7 to 10.2 by axis.", "VASP then ran HSE06 on four of the defect's structures and on the perfect cell, with the atoms held. Those are the states that were stable in r²SCAN or might become so, with any other spin that lay lowest in PBEsol but that neither of the two could hold, and the hybrid hasn't tested any other charge. The valence-band top is the perfect cell's highest level, moved by r²SCAN's step from its k-point to the true top, and the gap of 1.7 eV is HSE06's by our DFT code.", "Where Ni has a partly filled d or f shell, its levels are less sure, since its structures and spins come from semilocal functionals, and a hybrid too can misplace such a shell.", "An electron that might trap itself beside it wasn't sought. Only the nearest neighbours are listed, so longer bonds may be left out.", "The remaining notes are on the crystal's structure and ground state.", "r²SCAN puts Cu's and Ag's filled d levels too high, so such a compound's gap is typically 0.6 to 1.1 eV too narrow, and can close."], "values": {"host_band_gap_eV": 1.72, "stable_charges": [0, -1], "transition_levels": [{"charges": "0/-1", "above_valence_band_eV": 1.19, "below_conduction_band_eV": 0.53}]}, "structure": {"cell": {"a": 13.061, "b": 5.675, "c": 5.685, "beta": 115.06}, "sites": [["Ag", "4c", 0.2498, 0, 0.2875], ["Cd", "2a", 0, 0.5184, 0], ["Si", "2b", 0, 0.0255, 0.5], ["Se", "4c", 0.1207, 0.7959, 0.8344], ["S", "4c", 0.1065, 0.2337, 0.3819]], "relaxed_in": "r²SCAN", "starting_structure": "a calculated one from the Open Quantum Materials Database"}, "ground_state": {"method": "r²SCAN", "program": "our DFT code", "energy_above_hull_meV_per_atom": 33, "magnetic_order": "none"}, "notes_on_the_results": {"notes": ["As the Fermi level rises through the gap, the defect's charge goes from 0 to −1. (0/−1) lies 1.19 eV above the valence-band top and 0.53 eV below the conduction-band bottom. No positive state was found to be stable in the gap (though the crossing (+1/0) lies only 0.17 eV inside the valence band).", "Counting from the valence-band top, the study from r²SCAN's energies, in the same gap, has (0/−1) at 1.23 eV.", "At a charge of 0, with two unpaired electrons and 85% of the atoms' spin on one Ni, it has 2 S at 2.30 to 2.36 Å and 2 Se at 2.43 to 2.50 Å, where Cd had 2 S at 2.59 Å and 2 Se at 2.67 Å. At a charge of −1, with one unpaired electron and 94% of the atoms' spin on one Ni, it has 2 S at 2.29 Å and 2 Se at 2.46 Å, where Cd had 2 S at 2.59 Å and 2 Se at 2.67 Å."]}, "run_times": {"this_property": ["Our DFT code, r²SCAN single point (8 atoms, 48 k-points): 9 s on 4 vCPUs (Intel Xeon 6975P-C).", "Our DFT code, HSE06 single point with band energies (8 atoms, 75 k-points, bands at 2 k-points): 75 s on 16 vCPUs (AMD EPYC).", "Our DFT code, r²SCAN single point with band energies (8 atoms, 5×5×5 k-mesh, bands at 4 k-points): 21 s on 4 vCPUs (AMD EPYC).", "Our DFT code, r²SCAN DFPT Γ-point phonons, permittivity and Born charges with their ground state (8 atoms, 128 k-points, further k-points of its own for the field's response): 4.7 min on 16 vCPUs (Intel Xeon).", "pydefect, finite-size charge corrections, 26 runs: 2 to 3 s each on 4 vCPUs (AMD EPYC), summing to 74 s.", "Its runs, timed or not, include those on the perfect crystal, and the semilocal search for the defect's structures."]}}